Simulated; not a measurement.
{"formula": "Y2FePt4Si3", "space_group": "P-4m2", "property": "relaxed structure and formation energy", "method": {"name": "r²SCAN", "program": "our DFT code", "known_error": "On magnetic metals in our tests, it missed measured formation enthalpies by 0.08 eV per atom and volumes by 2% on average. Its competing phases and elements may have used any of our builds. Put on one zero, their energies agreed within 0.13 meV per atom in nine of ten, but about one magnetic run in fifty ended in another state."}, "notes": ["A learned potential took the relaxation's first steps, and DFT finished it. No distortion of lower symmetry was looked for, except any that an order of spins or orbitals brings, so the crystal may be unstable against one.", "The values with spin–orbit coupling rest on a further run, with no atom moved and the spins started along c. All the others leave it out. In our tests on six compounds, our DFT code and VASP differed by 0.01 eV per atom on average in the coupling's effect on the formation energy.", "The hull is built from a list of measured and predicted phases of these elements, in the same method. Most of those were relaxed by a learned potential and then loosely by DFT, which in a few left the potential's cell as it was.", "In our tests the cohesive energies of 22 transition metals missed by 0.4 eV per atom on average, and a compound carries its elements' errors in proportion.", "The states at the Fermi level are averaged over about 0.1 eV.", "A label such as Pt1 counts that element's sites, in the structure's order.", "The formation energy is relative to hcp Y (ferromagnetic in r²SCAN, unlike the real metal; the moments lower that metal by about 40 meV per Y atom), ferromagnetic bcc Fe, fcc Pt and diamond Si.", "Our list of phases has no other structure of this formula, so none was compared.", "r²SCAN puts the magnetic metals Cr, Fe and Co too low in energy beside many of their compounds, so one that has been made can seem unstable, most of all where that element is among its competing phases. In our tests, the formation energies of CoSb, Co₂P, Zr₂Co, HfCo₂, FeGe, FeSi and Cr₃Si lay about 0.1 to 0.2 eV per atom above measured ones, but those of Pt's alloys with Cr or Fe (CrPt₃, FePt, FePt₃ and Fe₃Pt) lay about as far below.", "r²SCAN can give a metal moments that are too large, or that the real one lacks, and can choose the wrong order."], "structure": {"cell": {"a": 4.148, "c": 10.009}, "sites": [["Y", "2g", 0, 0.5, 0.2457], ["Fe", "1a", 0, 0, 0], ["Pt", "1c", 0.5, 0.5, 0.5], ["Pt", "1d", 0, 0, 0.5], ["Pt", "2g", 0, 0.5, 0.8676], ["Si", "1b", 0.5, 0.5, 0], ["Si", "2g", 0, 0.5, 0.6343]], "relaxed_in": "r²SCAN", "before_relaxation": {"source": "a calculated one from the Alexandria database", "space_group": "P-4m2", "cell": {"a": 4.167, "c": 10.061}, "sites": [["Y", "2g", 0, 0.5, 0.2446], ["Fe", "1a", 0, 0, 0], ["Pt", "1c", 0.5, 0.5, 0.5], ["Pt", "1d", 0, 0, 0.5], ["Pt", "2g", 0, 0.5, 0.8675], ["Si", "1b", 0.5, 0.5, 0], ["Si", "2g", 0, 0.5, 0.6345]]}}, "values": {"formation_energy_eV_per_atom": -1.071, "energy_above_hull_meV_per_atom": 12, "cohesive_energy_eV_per_atom": 6.03, "band_gap_eV": 0.0, "states_at_fermi_level_per_eV_per_atom": 0.34, "unenhanced_sommerfeld_coefficient_mJ_per_K2_per_mol_of_atoms": 0.81, "density_g_per_cm3": 10.59, "volume_Å3_per_atom": 17.23, "magnetic_order": "antiferromagnetic", "kind_of_order_is_decided_in_this_method": true, "net_moment_μB_per_formula_unit": 0.0, "formation_energy_with_spin_orbit_eV_per_atom": -1.06, "band_gap_with_spin_orbit_eV": 0.0, "states_at_fermi_level_with_spin_orbit_per_eV_per_atom": 0.37, "dimensions_of_bonding": 3, "is_polar": false, "nearest_neighbours_Å": {"Pt–Si": 2.34, "Fe–Pt": 2.46, "Y–Pt": 3.14}, "neighbours": {"Y": "8 Pt (4 at 3.14 and 4 at 3.28 Å), 6 Si (4 at 3.17 and 2 at 3.22 Å) and 2 Fe at 3.22 Å", "Fe": "4 Pt at 2.46 Å, 4 Si at 2.93 Å and 4 Y at 3.22 Å [distorted cuboctahedron]", "Pt1 and Pt2": "4 Si at 2.47 Å, 4 Pt at 2.93 Å and 4 Y at 3.28 Å", "Pt3": "3 Si (1 at 2.34 and 2 at 2.46 Å), 2 Fe at 2.46 Å and 4 Y at 3.14 Å", "Si1": "4 Pt at 2.46 Å, 4 Fe at 2.93 Å and 4 Y at 3.22 Å [distorted cuboctahedron]", "Si2": "5 Pt (1 at 2.34 and 4 at 2.47 Å) and 4 Y at 3.17 Å"}, "shortest_distances_of_other_pairs_Å": {"Si–Si": 3.98}, "lowest_mixture_of_other_formulas": [{"formula": "YPt2Si2", "space_group": "P4/nmm", "share_of_atoms": 0.5, "formation_energy_eV_per_atom": -1.167, "structure_is_from": "the Materials Project"}, {"formula": "YPt2Si", "space_group": "Pnma", "share_of_atoms": 0.3, "formation_energy_eV_per_atom": -1.244, "structure_is_from": "the Materials Project"}, {"formula": "Fe8Pt", "space_group": "R-3", "share_of_atoms": 0.113, "formation_energy_eV_per_atom": -0.118, "structure_is_from": "our own calculations"}, {"formula": "Y2Pt3Si2", "space_group": "Pbam", "share_of_atoms": 0.087, "formation_energy_eV_per_atom": -1.297, "structure_is_by_analogy": true}], "energy_above_that_mixture_meV_per_atom": 12}, "run_times": {"relaxation_and_ground_state": ["The learned potential PET-OMat, first guess at the structure, which DFT may not use (10 atoms): 10 s on 4 vCPUs (Intel Xeon).", "Our DFT code, r²SCAN single point, 8 runs: from 13 s (10 atoms, 196 k-points, light settings) to 37 s (20 atoms, 98 k-points, spin-polarised, light settings) on 4 vCPUs (AMD EPYC), summing to 3.0 min.", "Our DFT code, r²SCAN single point, 5 runs (spin-polarised): from 16 s (20 atoms, 108 k-points, light settings) to 41 s (20 atoms, 288 k-points) on 16 vCPUs (AMD EPYC), summing to 1.9 min.", "Our DFT code, r²SCAN relaxation (10 atoms, 256 k-points, spin-polarised, 5 steps): 12 s on 16 vCPUs (AMD EPYC).", "Our DFT code, r²SCAN single point (20 atoms, 288 k-points, spin-polarised): 2.0 min on 16 vCPUs (AMD EPYC).", "Our DFT code, r²SCAN single point with band energies (20 atoms, 288 k-points, bands at 96 k-points, spin-polarised): 72 s on 16 vCPUs (AMD EPYC).", "Our DFT code, r²SCAN single point with density of states (20 atoms, 50 k-points, 400-point k-mesh for the density of states, spin-polarised): 29 s on 16 vCPUs (AMD EPYC).", "Our DFT code, r²SCAN+SOC single point with density of states (20 atoms, 50 k-points, 400-point k-mesh for the density of states): 56 s on 16 vCPUs (AMD EPYC).", "Together these used 2.0 vCPU-hours."]}}